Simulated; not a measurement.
{"material": "amorphous Ti₀.₈Tb₀.₂O₁.₃₈N₀.₃₅ on 4H-SiC", "family": "amorphous insulators on GaN and silicon carbide", "design": {"channel": "4H-SiC", "host": "Ti", "guest": "Tb", "share": 0.2, "nitrogen": 0.2}, "what": "one periodic stack of amorphous Ti₀.₈Tb₀.₂O₁.₃₈N₀.₃₅ and 4H-SiC(0001), with two interfaces", "formula": "Tb7Ti29C120H24N15O58Si120", "method": "Quenched from the melt with the learned potential PET-MAD, and partly relaxed in r²SCAN (our DFT code) with the channel's inner planes held. The barriers use this stack's line-up, HSE06 edges for the channel, and dielectric-dependent PBE0 edges for the vibrating glass. The channel is two mirrored halves, whose backs are capped with hydrogen and face each other across a gap.", "check_against_measurements": {"summary": "Barriers for holes were compared with 18 photoemission values from three groups, mostly of simple oxides on GaN. A change of insulator within one group's values was 0.63 eV off, against 1.03 eV for predicting no change, but among the metal oxides alone it was hardly better than predicting no change. Barriers for electrons failed the same check (1.6 eV off, no better than no change), and oxynitrides, the interface's own dipole and the other properties are unchecked.", "properties": {"barrier for holes": {"bar": "missed, with an error in a change of 0.63 eV, where 0.5 was allowed and predicting no change gives 1.03", "least_change_taken_as_resolved": "0.65 eV"}}, "failed": {"barrier for electrons": "an error in a change of 1.63 eV, against a bar of 0.50 and 1.60 for predicting no change"}}, "known_limit": "Against 12 measured cases on GaN and SiC, ten of this method's conduction edges were within about 0.8 eV, as often high as low. MgO's was about 3 eV too low, and that of an oxide of Al and Ti 1.5 eV too high. So a change in the barrier for electrons between insulators was no better than predicting none. Where our DFT code holds a lanthanide's 4f shell in the core, it uses pslibrary's PAW files with an added f projector. That projector was set by agreement with VASP, so a repeat in VASP isn't wholly independent.", "caveats": ["The learned potential treated Tb as Y. DFT has Tb with its 4f shell in the core, so the edges leave out any 4f levels.", "By our own rule, a cell is partly crystallised if its cations' strongest Bragg peak is over half a perfect crystal's. Glassy ones have 0.15 to 0.4 of it, and some lie between.", "The hybrid's gaps of these glasses can miss those of real films by about 2 eV either way. Silica's is 9.9 eV against a measured 8.9 (Afanas'ev and Stesmans, 2000), and MgO's barriers on GaN are 2.3 eV for holes and 0.1 for electrons, against a measured 1.2 and 2.8 (Supardan and colleagues, 2019)."], "quench_ps": 13.8, "partly_crystallised": false, "strongest_bragg_peak_of_the_cations": 0.272, "barriers_ev": {"electrons": -0.586, "holes": 1.058}, "r2scan_gap_at_one_k_point_ev": 1.597, "largest_force_left_ev_angstrom": 0.314, "structure_from_learned_potential": {"lattice_angstrom": [[9.228, 5.328, 0.0], [-9.228, 5.328, 0.0], [0.0, 0.0, 43.108]], "sites_fractional": [["Si", 0.9967, 0.4973, 0.6368], ["Si", 0.1656, 0.8341, 0.6364], ["Si", 0.0004, 0.9993, 0.636], ["Si", 0.1639, 0.3344, 0.6348], ["Si", 0.3309, 0.6675, 0.638], ["Si", 0.3321, 0.1694, 0.6369], ["Si", 0.4953, 0.4994, 0.6356], ["Si", 0.6643, 0.8335, 0.6352], ["Si", 0.5011, 0.0033, 0.6363], ["Si", 0.6649, 0.3336, 0.6372], ["Si", 0.8287, 0.6639, 0.6362], ["Si", 0.8291, 0.1667, 0.6354], ["C", 0.1638, 0.6664, 0.6225], ["C", 0.3327, 0.0021, 0.6221], ["C", 0.166, 0.1674, 0.6215], ["C", 0.3304, 0.5013, 0.6212], ["C", 0.4975, 0.8343, 0.622], ["C", 0.4986, 0.3331, 0.622], ["C", 0.6629, 0.6655, 0.621], ["C", 0.8333, 0.0014, 0.6215], ["C", 0.6653, 0.1689, 0.621], ["C", 0.8309, 0.4987, 0.622], ["C", 0.9979, 0.8314, 0.6213], ["C", 0.9968, 0.3324, 0.6207], ["Si", 0.166, 0.6665, 0.5781], ["Si", 0.3332, 0.0005, 0.5778], ["Si", 0.1667, 0.1667, 0.5775], ["Si", 0.3329, 0.5007, 0.5775], ["Si", 0.4993, 0.8333, 0.5779], ["Si", 0.4999, 0.333, 0.5777], ["Si", 0.6659, 0.6663, 0.5774], ["Si", 0.8336, 0.0005, 0.5775], ["Si", 0.6666, 0.1674, 0.5774], ["Si", 0.8329, 0.4996, 0.5779], ["Si", 0.9996, 0.8327, 0.5776], ["Si", 0.9992, 0.3332, 0.5772], ["C", 0.1667, 0.5, 0.5628], ["C", 0.3333, 0.8333, 0.5628], ["C", 0.1667, 1.0, 0.5628], ["C", 0.3333, 0.3333, 0.5628], ["C", 0.5, 0.6667, 0.5628], ["C", 0.5, 0.1667, 0.5628], ["C", 0.6667, 0.5, 0.5628], ["C", 0.8333, 0.8333, 0.5628], ["C", 0.6667, 1.0, 0.5628], ["C", 0.8333, 0.3333, 0.5628], ["C", 0.0, 0.6667, 0.5628], ["C", 0.0, 0.1667, 0.5628], ["Si", 0.1667, 0.5, 0.5189], ["Si", 0.3333, 0.8333, 0.5189], ["Si", 0.1667, 1.0, 0.5189], ["Si", 0.3333, 0.3333, 0.5189], ["Si", 0.5, 0.6667, 0.5189], ["Si", 0.5, 0.1667, 0.5189], ["Si", 0.6667, 0.5, 0.5189], ["Si", 0.8333, 0.8333, 0.5189], ["Si", 0.6667, 1.0, 0.5189], ["Si", 0.8333, 0.3333, 0.5189], ["Si", 0.0, 0.6667, 0.5189], ["Si", 0.0, 0.1667, 0.5189], ["C", 0.1667, 0.6667, 0.5043], ["C", 0.3333, 0.0, 0.5043], ["C", 0.1667, 0.1667, 0.5043], ["C", 0.3333, 0.5, 0.5043], ["C", 0.5, 0.8333, 0.5043], ["C", 0.5, 0.3333, 0.5043], ["C", 0.6667, 0.6667, 0.5043], ["C", 0.8333, 0.0, 0.5043], ["C", 0.6667, 0.1667, 0.5043], ["C", 0.8333, 0.5, 0.5043], ["C", 0.0, 0.8333, 0.5043], ["C", 0.0, 0.3333, 0.5043], ["Si", 0.1667, 0.6667, 0.4605], ["Si", 0.3333, 0.0, 0.4605], ["Si", 0.1667, 0.1667, 0.4605], ["Si", 0.3333, 0.5, 0.4605], ["Si", 0.5, 0.8333, 0.4605], ["Si", 0.5, 0.3333, 0.4605], ["Si", 0.6667, 0.6667, 0.4605], ["Si", 0.8333, 0.0, 0.4605], ["Si", 0.6667, 0.1667, 0.4605], ["Si", 0.8333, 0.5, 0.4605], ["Si", 0.0, 0.8333, 0.4605], ["Si", 0.0, 0.3333, 0.4605], ["C", 1.0, 0.5, 0.446], ["C", 0.1667, 0.8333, 0.446], ["C", 0.0, 0.0, 0.446], ["C", 0.1667, 0.3333, 0.446], ["C", 0.3333, 0.6667, 0.446], ["C", 0.3333, 0.1667, 0.446], ["C", 0.5, 0.5, 0.446], ["C", 0.6667, 0.8333, 0.446], ["C", 0.5, 1.0, 0.446], ["C", 0.6667, 0.3333, 0.446], ["C", 0.8333, 0.6667, 0.446], ["C", 0.8333, 0.1667, 0.446], ["Si", 1.0, 0.5, 0.4021], ["Si", 0.1667, 0.8333, 0.4021], ["Si", 0.0, 0.0, 0.4021], ["Si", 0.1667, 0.3333, 0.4021], ["Si", 0.3333, 0.6667, 0.4021], ["Si", 0.3333, 0.1667, 0.4021], ["Si", 0.5, 0.5, 0.4021], ["Si", 0.6667, 0.8333, 0.4021], ["Si", 0.5, 1.0, 0.4021], ["Si", 0.6667, 0.3333, 0.4021], ["Si", 0.8333, 0.6667, 0.4021], ["Si", 0.8333, 0.1667, 0.4021], ["C", 0.1667, 0.6667, 0.3874], ["C", 0.3333, 0.0, 0.3874], ["C", 0.1667, 0.1667, 0.3874], ["C", 0.3333, 0.5, 0.3874], ["C", 0.5, 0.8333, 0.3874], ["C", 0.5, 0.3333, 0.3874], ["C", 0.6667, 0.6667, 0.3874], ["C", 0.8333, 0.0, 0.3874], ["C", 0.6667, 0.1667, 0.3874], ["C", 0.8333, 0.5, 0.3874], ["C", 0.0, 0.8333, 0.3874], ["C", 0.0, 0.3333, 0.3874], ["H", 0.1667, 0.6667, 0.3626], ["H", 0.3333, 0.0, 0.3626], ["H", 0.1667, 0.1667, 0.3626], ["H", 0.3333, 0.5, 0.3626], ["H", 0.5, 0.8333, 0.3626], ["H", 0.5, 0.3333, 0.3626], ["H", 0.6667, 0.6667, 0.3626], ["H", 0.8333, 0.0, 0.3626], ["H", 0.6667, 0.1667, 0.3626], ["H", 0.8333, 0.5, 0.3626], ["H", 0.0, 0.8333, 0.3626], ["H", 0.0, 0.3333, 0.3626], ["Si", 0.0062, 0.505, 0.0006], ["Si", 0.1702, 0.8374, 0.9998], ["Si", 0.0072, 0.0064, 0.9999], ["Si", 0.1719, 0.3398, 0.0005], ["Si", 0.3373, 0.6703, 0.0013], ["Si", 0.3376, 0.1728, 0.9994], ["Si", 0.5021, 0.5038, 0.0002], ["Si", 0.6695, 0.8372, 0.0003], ["Si", 0.5019, 0.0014, 0.9991], ["Si", 0.6703, 0.3377, 0.9985], ["Si", 0.8406, 0.6747, 0.9992], ["Si", 0.8403, 0.1744, 0.9995], ["C", 0.1706, 0.6719, 0.015], ["C", 0.3368, 0.0047, 0.0136], ["C", 0.1713, 0.1721, 0.0145], ["C", 0.3368, 0.504, 0.0157], ["C", 0.5034, 0.8373, 0.0151], ["C", 0.5034, 0.3371, 0.014], ["C", 0.6712, 0.6701, 0.0137], ["C", 0.8385, 0.005, 0.0134], ["C", 0.6698, 0.1691, 0.0132], ["C", 0.838, 0.5054, 0.0135], ["C", 0.0052, 0.8393, 0.0147], ["C", 0.0046, 0.3384, 0.0152], ["Si", 0.167, 0.6675, 0.0586], ["Si", 0.334, 0.0009, 0.058], ["Si", 0.1675, 0.1676, 0.0584], ["Si", 0.3337, 0.5004, 0.0588], ["Si", 0.5006, 0.8342, 0.0585], ["Si", 0.5004, 0.3338, 0.058], ["Si", 0.6674, 0.667, 0.058], ["Si", 0.8343, 0.001, 0.058], ["Si", 0.6671, 0.167, 0.0577], ["Si", 0.834, 0.5009, 0.0578], ["Si", 0.0009, 0.8343, 0.0584], ["Si", 0.0006, 0.3342, 0.0586], ["C", 0.1667, 0.5, 0.0729], ["C", 0.3333, 0.8333, 0.0729], ["C", 0.1667, 1.0, 0.0729], ["C", 0.3333, 0.3333, 0.0729], ["C", 0.5, 0.6667, 0.0729], ["C", 0.5, 0.1667, 0.0729], ["C", 0.6667, 0.5, 0.0729], ["C", 0.8333, 0.8333, 0.0729], ["C", 0.6667, 1.0, 0.0729], ["C", 0.8333, 0.3333, 0.0729], ["C", 0.0, 0.6667, 0.0729], ["C", 0.0, 0.1667, 0.0729], ["Si", 0.1667, 0.5, 0.1168], ["Si", 0.3333, 0.8333, 0.1168], ["Si", 0.1667, 1.0, 0.1168], ["Si", 0.3333, 0.3333, 0.1168], ["Si", 0.5, 0.6667, 0.1168], ["Si", 0.5, 0.1667, 0.1168], ["Si", 0.6667, 0.5, 0.1168], ["Si", 0.8333, 0.8333, 0.1168], ["Si", 0.6667, 1.0, 0.1168], ["Si", 0.8333, 0.3333, 0.1168], ["Si", 0.0, 0.6667, 0.1168], ["Si", 0.0, 0.1667, 0.1168], ["C", 0.1667, 0.6667, 0.1314], ["C", 0.3333, 0.0, 0.1314], ["C", 0.1667, 0.1667, 0.1314], ["C", 0.3333, 0.5, 0.1314], ["C", 0.5, 0.8333, 0.1314], ["C", 0.5, 0.3333, 0.1314], ["C", 0.6667, 0.6667, 0.1314], ["C", 0.8333, 0.0, 0.1314], ["C", 0.6667, 0.1667, 0.1314], ["C", 0.8333, 0.5, 0.1314], ["C", 0.0, 0.8333, 0.1314], ["C", 0.0, 0.3333, 0.1314], ["Si", 0.1667, 0.6667, 0.1752], ["Si", 0.3333, 0.0, 0.1752], ["Si", 0.1667, 0.1667, 0.1752], ["Si", 0.3333, 0.5, 0.1752], ["Si", 0.5, 0.8333, 0.1752], ["Si", 0.5, 0.3333, 0.1752], ["Si", 0.6667, 0.6667, 0.1752], ["Si", 0.8333, 0.0, 0.1752], ["Si", 0.6667, 0.1667, 0.1752], ["Si", 0.8333, 0.5, 0.1752], ["Si", 0.0, 0.8333, 0.1752], ["Si", 0.0, 0.3333, 0.1752], ["C", 1.0, 0.5, 0.1897], ["C", 0.1667, 0.8333, 0.1897], ["C", 0.0, 0.0, 0.1897], ["C", 0.1667, 0.3333, 0.1897], ["C", 0.3333, 0.6667, 0.1897], ["C", 0.3333, 0.1667, 0.1897], ["C", 0.5, 0.5, 0.1897], ["C", 0.6667, 0.8333, 0.1897], ["C", 0.5, 1.0, 0.1897], ["C", 0.6667, 0.3333, 0.1897], ["C", 0.8333, 0.6667, 0.1897], ["C", 0.8333, 0.1667, 0.1897], ["Si", 1.0, 0.5, 0.2336], ["Si", 0.1667, 0.8333, 0.2336], ["Si", 0.0, 0.0, 0.2336], ["Si", 0.1667, 0.3333, 0.2336], ["Si", 0.3333, 0.6667, 0.2336], ["Si", 0.3333, 0.1667, 0.2336], ["Si", 0.5, 0.5, 0.2336], ["Si", 0.6667, 0.8333, 0.2336], ["Si", 0.5, 1.0, 0.2336], ["Si", 0.6667, 0.3333, 0.2336], ["Si", 0.8333, 0.6667, 0.2336], ["Si", 0.8333, 0.1667, 0.2336], ["C", 0.1667, 0.6667, 0.2483], ["C", 0.3333, 0.0, 0.2483], ["C", 0.1667, 0.1667, 0.2483], ["C", 0.3333, 0.5, 0.2483], ["C", 0.5, 0.8333, 0.2483], ["C", 0.5, 0.3333, 0.2483], ["C", 0.6667, 0.6667, 0.2483], ["C", 0.8333, 0.0, 0.2483], ["C", 0.6667, 0.1667, 0.2483], ["C", 0.8333, 0.5, 0.2483], ["C", 0.0, 0.8333, 0.2483], ["C", 0.0, 0.3333, 0.2483], ["H", 0.1667, 0.6667, 0.2731], ["H", 0.3333, 0.0, 0.2731], ["H", 0.1667, 0.1667, 0.2731], ["H", 0.3333, 0.5, 0.2731], ["H", 0.5, 0.8333, 0.2731], ["H", 0.5, 0.3333, 0.2731], ["H", 0.6667, 0.6667, 0.2731], ["H", 0.8333, 0.0, 0.2731], ["H", 0.6667, 0.1667, 0.2731], ["H", 0.8333, 0.5, 0.2731], ["H", 0.0, 0.8333, 0.2731], ["H", 0.0, 0.3333, 0.2731], ["O", 0.4558, 0.3243, 0.8486], ["O", 0.0371, 0.2168, 0.9096], ["O", 0.8795, 0.3699, 0.9073], ["Tb", 0.636, 0.6973, 0.7637], ["Ti", 0.8239, 0.8327, 0.6928], ["Ti", 0.4185, 0.3919, 0.7106], ["N", 0.14, 0.1645, 0.7826], ["N", 0.9214, 0.724, 0.8462], ["Ti", 0.5097, 0.419, 0.8855], ["Tb", 0.9965, 0.5553, 0.8695], ["Ti", 0.1715, 0.9994, 0.6958], ["O", 0.4505, 0.0534, 0.7319], ["O", 0.179, 0.0239, 0.9134], ["O", 0.5577, 0.2744, 0.8981], ["N", 0.6085, 0.5033, 0.7295], ["O", 0.388, 0.0221, 0.857], ["O", 0.4951, 0.8021, 0.8522], ["O", 0.3266, 0.6684, 0.6751], ["N", 0.3437, 0.8157, 0.9084], ["Ti", 0.5857, 0.3464, 0.7625], ["Ti", 0.2657, 0.1073, 0.7709], ["N", 0.6335, 0.5128, 0.7942], ["N", 0.813, 0.6566, 0.6759], ["Tb", 0.9829, 0.9578, 0.8175], ["Tb", 0.5947, 0.2211, 0.8336], ["Ti", 0.9936, 0.3091, 0.6946], ["O", 0.6627, 0.3323, 0.676], ["O", 0.6618, 0.8443, 0.9626], ["O", 0.7892, 0.4424, 0.8447], ["O", 0.8677, 0.201, 0.9616], ["N", 0.4866, 0.9531, 0.8008], ["O", 0.7172, 0.0975, 0.8456], ["Ti", 0.3643, 0.6883, 0.8817], ["Ti", 0.7284, 0.4014, 0.9219], ["Ti", 0.1816, 0.1708, 0.9355], ["O", 0.8245, 0.1761, 0.6743], ["O", 0.7532, 0.9291, 0.7905], ["N", 0.8065, 0.8661, 0.7334], ["Ti", 0.7666, 0.507, 0.706], ["Tb", 0.8347, 0.0471, 0.8856], ["O", 0.4901, 0.9863, 0.9608], ["O", 0.0278, 0.0137, 0.9612], ["O", 0.1649, 0.8306, 0.9613], ["O", 0.1772, 0.8544, 0.6748], ["N", 0.7314, 0.3331, 0.7333], ["Ti", 0.4496, 0.9081, 0.7573], ["O", 0.1413, 0.956, 0.7388], ["O", 0.4864, 0.668, 0.9097], ["O", 0.4394, 0.6083, 0.8021], ["Ti", 0.8282, 0.037, 0.7496], ["O", 0.6382, 0.9953, 0.9106], ["O", 0.9728, 0.5742, 0.7872], ["O", 0.3883, 0.246, 0.739], ["O", 0.3219, 0.4768, 0.8526], ["Ti", 0.317, 0.8976, 0.8263], ["O", 0.3205, 0.1703, 0.676], ["Ti", 0.7894, 0.7265, 0.8723], ["O", 0.6728, 0.0424, 0.7343], ["O", 0.0241, 0.5073, 0.9622], ["N", 0.1839, 0.5256, 0.908], ["Ti", 0.3441, 0.5125, 0.9388], ["Ti", 0.1884, 0.6804, 0.9338], ["O", 0.485, 0.5063, 0.9625], ["O", 0.9065, 0.2264, 0.775], ["Ti", 0.1469, 0.3252, 0.8708], ["O", 0.677, 0.8393, 0.6728], ["O", 0.4738, 0.7599, 0.7447], ["O", 0.902, 0.7675, 0.7843], ["Ti", 0.0032, 0.3448, 0.9366], ["Ti", 0.8272, 0.5747, 0.8119], ["O", 0.5997, 0.5924, 0.8563], ["O", 0.7809, 0.8805, 0.8499], ["O", 0.3299, 0.1737, 0.9607], ["O", 0.8794, 0.8627, 0.9055], ["Ti", 0.4916, 0.4905, 0.8232], ["O", 0.0639, 0.407, 0.8479], ["N", 0.3362, 0.6687, 0.9613], ["O", 0.294, 0.4329, 0.7316], ["O", 0.0332, 0.4256, 0.7306], ["O", 0.4748, 0.4829, 0.673], ["O", 0.9409, 0.6414, 0.7298], ["O", 0.0594, 0.1489, 0.8536], ["Ti", 0.6352, 0.9303, 0.825], ["O", 0.2168, 0.696, 0.841], ["O", 0.7026, 0.5499, 0.9027], ["N", 0.0079, 0.9854, 0.6762], ["O", 0.9914, 0.172, 0.725], ["Tb", 0.403, 0.0521, 0.9164], ["O", 0.4466, 0.2093, 0.7925], ["Ti", 0.6119, 0.1428, 0.7076], ["Ti", 0.1172, 0.3075, 0.7601], ["Ti", 0.5312, 0.8512, 0.9359], ["O", 0.7262, 0.3324, 0.7908], ["O", 0.2441, 0.7829, 0.7552], ["Ti", 0.9974, 0.8314, 0.9329], ["O", 0.8645, 0.7039, 0.9614], ["O", 0.3285, 0.3472, 0.9073], ["O", 0.0296, 0.6984, 0.9117], ["O", 0.9896, 0.4757, 0.6747], ["O", 0.1508, 0.3329, 0.6731], ["O", 0.52, 0.0258, 0.6738], ["N", 0.6723, 0.3434, 0.9595], ["Tb", 0.2569, 0.6222, 0.7216], ["Ti", 0.2415, 0.5466, 0.8192], ["N", 0.1759, 0.3429, 0.9601], ["Ti", 0.0442, 0.758, 0.76], ["Ti", 0.8878, 0.3831, 0.765], ["N", 0.156, 0.4664, 0.7844], ["O", 0.1928, 0.9416, 0.8023]]}, "structure_after_r2scan": {"lattice_angstrom": [[9.228, 5.328, 0.0], [-9.228, 5.328, 0.0], [0.0, 0.0, 43.108]], "sites_fractional": [["Si", 0.9951, 0.4936, 0.6367], ["Si", 0.1653, 0.8318, 0.6356], ["Si", 0.0004, 0.9965, 0.6356], ["Si", 0.163, 0.3323, 0.6344], ["Si", 0.3307, 0.6654, 0.6371], ["Si", 0.3316, 0.1673, 0.636], ["Si", 0.4937, 0.4964, 0.6356], ["Si", 0.6634, 0.8306, 0.635], ["Si", 0.4996, 1.0, 0.6357], ["Si", 0.6634, 0.3304, 0.636], ["Si", 0.8279, 0.6598, 0.6359], ["Si", 0.827, 0.1627, 0.6349], ["C", 0.1627, 0.6635, 0.6224], ["C", 0.3321, 0.0001, 0.6216], ["C", 0.1654, 0.1658, 0.6213], ["C", 0.3297, 0.499, 0.621], ["C", 0.4975, 0.8322, 0.6216], ["C", 0.4978, 0.3314, 0.6215], ["C", 0.6621, 0.6629, 0.6211], ["C", 0.8326, 0.9985, 0.6215], ["C", 0.6641, 0.1657, 0.6206], ["C", 0.8306, 0.4957, 0.6215], ["C", 0.997, 0.8286, 0.6211], ["C", 0.9955, 0.3293, 0.6206], ["Si", 0.1656, 0.6659, 0.578], ["Si", 0.3333, 0.0002, 0.5776], ["Si", 0.1664, 0.1663, 0.5773], ["Si", 0.3328, 0.5002, 0.5774], ["Si", 0.4994, 0.8329, 0.5777], ["Si", 0.4996, 0.3327, 0.5775], ["Si", 0.6656, 0.6657, 0.5775], ["Si", 0.8336, 0.0, 0.5774], ["Si", 0.6664, 0.1668, 0.5771], ["Si", 0.8331, 0.4993, 0.5776], ["Si", 0.9993, 0.8321, 0.5775], ["Si", 0.999, 0.3327, 0.5771], ["C", 0.1667, 0.5, 0.5628], ["C", 0.3333, 0.8333, 0.5628], ["C", 0.1667, 1.0, 0.5628], ["C", 0.3333, 0.3333, 0.5628], ["C", 0.5, 0.6667, 0.5628], ["C", 0.5, 0.1667, 0.5628], ["C", 0.6667, 0.5, 0.5628], ["C", 0.8333, 0.8333, 0.5628], ["C", 0.6667, 1.0, 0.5628], ["C", 0.8333, 0.3333, 0.5628], ["C", 0.0, 0.6667, 0.5628], ["C", 0.0, 0.1667, 0.5628], ["Si", 0.1667, 0.5, 0.5189], ["Si", 0.3333, 0.8333, 0.5189], ["Si", 0.1667, 1.0, 0.5189], ["Si", 0.3333, 0.3333, 0.5189], ["Si", 0.5, 0.6667, 0.5189], ["Si", 0.5, 0.1667, 0.5189], ["Si", 0.6667, 0.5, 0.5189], ["Si", 0.8333, 0.8333, 0.5189], ["Si", 0.6667, 1.0, 0.5189], ["Si", 0.8333, 0.3333, 0.5189], ["Si", 0.0, 0.6667, 0.5189], ["Si", 0.0, 0.1667, 0.5189], ["C", 0.1667, 0.6667, 0.5043], ["C", 0.3333, 0.0, 0.5043], ["C", 0.1667, 0.1667, 0.5043], ["C", 0.3333, 0.5, 0.5043], ["C", 0.5, 0.8333, 0.5043], ["C", 0.5, 0.3333, 0.5043], ["C", 0.6667, 0.6667, 0.5043], ["C", 0.8333, 0.0, 0.5043], ["C", 0.6667, 0.1667, 0.5043], ["C", 0.8333, 0.5, 0.5043], ["C", 0.0, 0.8333, 0.5043], ["C", 0.0, 0.3333, 0.5043], ["Si", 0.1667, 0.6667, 0.4605], ["Si", 0.3333, 0.0, 0.4605], ["Si", 0.1667, 0.1667, 0.4605], ["Si", 0.3333, 0.5, 0.4605], ["Si", 0.5, 0.8333, 0.4605], ["Si", 0.5, 0.3333, 0.4605], ["Si", 0.6667, 0.6667, 0.4605], ["Si", 0.8333, 0.0, 0.4605], ["Si", 0.6667, 0.1667, 0.4605], ["Si", 0.8333, 0.5, 0.4605], ["Si", 0.0, 0.8333, 0.4605], ["Si", 0.0, 0.3333, 0.4605], ["C", 1.0, 0.5, 0.446], ["C", 0.1667, 0.8333, 0.446], ["C", 0.0, 0.0, 0.446], ["C", 0.1667, 0.3333, 0.446], ["C", 0.3333, 0.6667, 0.446], ["C", 0.3333, 0.1667, 0.446], ["C", 0.5, 0.5, 0.446], ["C", 0.6667, 0.8333, 0.446], ["C", 0.5, 1.0, 0.446], ["C", 0.6667, 0.3333, 0.446], ["C", 0.8333, 0.6667, 0.446], ["C", 0.8333, 0.1667, 0.446], ["Si", 1.0, 0.5, 0.4021], ["Si", 0.1667, 0.8333, 0.4021], ["Si", 0.0, 0.0, 0.4021], ["Si", 0.1667, 0.3333, 0.4021], ["Si", 0.3333, 0.6667, 0.4021], ["Si", 0.3333, 0.1667, 0.4021], ["Si", 0.5, 0.5, 0.4021], ["Si", 0.6667, 0.8333, 0.4021], ["Si", 0.5, 1.0, 0.4021], ["Si", 0.6667, 0.3333, 0.4021], ["Si", 0.8333, 0.6667, 0.4021], ["Si", 0.8333, 0.1667, 0.4021], ["C", 0.1667, 0.6667, 0.3874], ["C", 0.3333, 0.0, 0.3874], ["C", 0.1667, 0.1667, 0.3874], ["C", 0.3333, 0.5, 0.3874], ["C", 0.5, 0.8333, 0.3874], ["C", 0.5, 0.3333, 0.3874], ["C", 0.6667, 0.6667, 0.3874], ["C", 0.8333, 0.0, 0.3874], ["C", 0.6667, 0.1667, 0.3874], ["C", 0.8333, 0.5, 0.3874], ["C", 0.0, 0.8333, 0.3874], ["C", 0.0, 0.3333, 0.3874], ["H", 0.1667, 0.6667, 0.3626], ["H", 0.3333, 0.0, 0.3626], ["H", 0.1667, 0.1667, 0.3626], ["H", 0.3333, 0.5, 0.3626], ["H", 0.5, 0.8333, 0.3626], ["H", 0.5, 0.3333, 0.3626], ["H", 0.6667, 0.6667, 0.3626], ["H", 0.8333, 0.0, 0.3626], ["H", 0.6667, 0.1667, 0.3626], ["H", 0.8333, 0.5, 0.3626], ["H", 0.0, 0.8333, 0.3626], ["H", 0.0, 0.3333, 0.3626], ["Si", 0.0036, 0.5019, 0.0005], ["Si", 0.1692, 0.8364, 0.9999], ["Si", 0.0036, 0.0031, 0.0002], ["Si", 0.1697, 0.3366, 0.0001], ["Si", 0.3353, 0.6676, 0.0012], ["Si", 0.3349, 0.1705, 0.9998], ["Si", 0.5004, 0.5017, 0.9998], ["Si", 0.6677, 0.8346, 0.0006], ["Si", 0.5017, 0.9992, 0.0003], ["Si", 0.6687, 0.3351, 0.999], ["Si", 0.8389, 0.6726, 0.9992], ["Si", 0.838, 0.1711, 0.0], ["C", 0.1684, 0.6698, 0.0147], ["C", 0.3359, 0.0033, 0.0139], ["C", 0.1687, 0.1693, 0.0146], ["C", 0.3351, 0.5013, 0.0154], ["C", 0.5017, 0.8345, 0.0154], ["C", 0.5016, 0.3354, 0.014], ["C", 0.6694, 0.6678, 0.0137], ["C", 0.8361, 0.0024, 0.0138], ["C", 0.6689, 0.1674, 0.0139], ["C", 0.8364, 0.5035, 0.0135], ["C", 0.0038, 0.8374, 0.0147], ["C", 0.003, 0.3361, 0.0152], ["Si", 0.1667, 0.6672, 0.0585], ["Si", 0.3336, 0.0006, 0.0581], ["Si", 0.167, 0.1672, 0.0584], ["Si", 0.3333, 0.4999, 0.0587], ["Si", 0.5001, 0.8333, 0.0587], ["Si", 0.5001, 0.3336, 0.058], ["Si", 0.667, 0.6664, 0.058], ["Si", 0.8338, 0.0005, 0.0582], ["Si", 0.667, 0.1666, 0.058], ["Si", 0.8337, 0.5006, 0.0579], ["Si", 0.0007, 0.834, 0.0584], ["Si", 0.0006, 0.3338, 0.0586], ["C", 0.1667, 0.5, 0.0729], ["C", 0.3333, 0.8333, 0.0729], ["C", 0.1667, 1.0, 0.0729], ["C", 0.3333, 0.3333, 0.0729], ["C", 0.5, 0.6667, 0.0729], ["C", 0.5, 0.1667, 0.0729], ["C", 0.6667, 0.5, 0.0729], ["C", 0.8333, 0.8333, 0.0729], ["C", 0.6667, 1.0, 0.0729], ["C", 0.8333, 0.3333, 0.0729], ["C", 0.0, 0.6667, 0.0729], ["C", 0.0, 0.1667, 0.0729], ["Si", 0.1667, 0.5, 0.1168], ["Si", 0.3333, 0.8333, 0.1168], ["Si", 0.1667, 1.0, 0.1168], ["Si", 0.3333, 0.3333, 0.1168], ["Si", 0.5, 0.6667, 0.1168], ["Si", 0.5, 0.1667, 0.1168], ["Si", 0.6667, 0.5, 0.1168], ["Si", 0.8333, 0.8333, 0.1168], ["Si", 0.6667, 1.0, 0.1168], ["Si", 0.8333, 0.3333, 0.1168], ["Si", 0.0, 0.6667, 0.1168], ["Si", 0.0, 0.1667, 0.1168], ["C", 0.1667, 0.6667, 0.1314], ["C", 0.3333, 0.0, 0.1314], ["C", 0.1667, 0.1667, 0.1314], ["C", 0.3333, 0.5, 0.1314], ["C", 0.5, 0.8333, 0.1314], ["C", 0.5, 0.3333, 0.1314], ["C", 0.6667, 0.6667, 0.1314], ["C", 0.8333, 0.0, 0.1314], ["C", 0.6667, 0.1667, 0.1314], ["C", 0.8333, 0.5, 0.1314], ["C", 0.0, 0.8333, 0.1314], ["C", 0.0, 0.3333, 0.1314], ["Si", 0.1667, 0.6667, 0.1752], ["Si", 0.3333, 0.0, 0.1752], ["Si", 0.1667, 0.1667, 0.1752], ["Si", 0.3333, 0.5, 0.1752], ["Si", 0.5, 0.8333, 0.1752], ["Si", 0.5, 0.3333, 0.1752], ["Si", 0.6667, 0.6667, 0.1752], ["Si", 0.8333, 0.0, 0.1752], ["Si", 0.6667, 0.1667, 0.1752], ["Si", 0.8333, 0.5, 0.1752], ["Si", 0.0, 0.8333, 0.1752], ["Si", 0.0, 0.3333, 0.1752], ["C", 1.0, 0.5, 0.1897], ["C", 0.1667, 0.8333, 0.1897], ["C", 0.0, 0.0, 0.1897], ["C", 0.1667, 0.3333, 0.1897], ["C", 0.3333, 0.6667, 0.1897], ["C", 0.3333, 0.1667, 0.1897], ["C", 0.5, 0.5, 0.1897], ["C", 0.6667, 0.8333, 0.1897], ["C", 0.5, 1.0, 0.1897], ["C", 0.6667, 0.3333, 0.1897], ["C", 0.8333, 0.6667, 0.1897], ["C", 0.8333, 0.1667, 0.1897], ["Si", 1.0, 0.5, 0.2336], ["Si", 0.1667, 0.8333, 0.2336], ["Si", 0.0, 0.0, 0.2336], ["Si", 0.1667, 0.3333, 0.2336], ["Si", 0.3333, 0.6667, 0.2336], ["Si", 0.3333, 0.1667, 0.2336], ["Si", 0.5, 0.5, 0.2336], ["Si", 0.6667, 0.8333, 0.2336], ["Si", 0.5, 1.0, 0.2336], ["Si", 0.6667, 0.3333, 0.2336], ["Si", 0.8333, 0.6667, 0.2336], ["Si", 0.8333, 0.1667, 0.2336], ["C", 0.1667, 0.6667, 0.2483], ["C", 0.3333, 0.0, 0.2483], ["C", 0.1667, 0.1667, 0.2483], ["C", 0.3333, 0.5, 0.2483], ["C", 0.5, 0.8333, 0.2483], ["C", 0.5, 0.3333, 0.2483], ["C", 0.6667, 0.6667, 0.2483], ["C", 0.8333, 0.0, 0.2483], ["C", 0.6667, 0.1667, 0.2483], ["C", 0.8333, 0.5, 0.2483], ["C", 0.0, 0.8333, 0.2483], ["C", 0.0, 0.3333, 0.2483], ["H", 0.1667, 0.6667, 0.2731], ["H", 0.3333, 0.0, 0.2731], ["H", 0.1667, 0.1667, 0.2731], ["H", 0.3333, 0.5, 0.2731], ["H", 0.5, 0.8333, 0.2731], ["H", 0.5, 0.3333, 0.2731], ["H", 0.6667, 0.6667, 0.2731], ["H", 0.8333, 0.0, 0.2731], ["H", 0.6667, 0.1667, 0.2731], ["H", 0.8333, 0.5, 0.2731], ["H", 0.0, 0.8333, 0.2731], ["H", 0.0, 0.3333, 0.2731], ["O", 0.4745, 0.3044, 0.8487], ["O", 0.0327, 0.2039, 0.9087], ["O", 0.8781, 0.3545, 0.907], ["Tb", 0.6407, 0.673, 0.7628], ["Ti", 0.8252, 0.824, 0.6915], ["Ti", 0.4149, 0.3628, 0.7081], ["N", 0.1253, 0.1286, 0.7797], ["N", 0.9047, 0.6893, 0.8448], ["Ti", 0.5056, 0.3908, 0.8851], ["Tb", 0.9923, 0.5366, 0.8695], ["Ti", 0.1725, 0.994, 0.6956], ["O", 0.4668, 0.0443, 0.7333], ["O", 0.1636, 0.0138, 0.9139], ["O", 0.5455, 0.2456, 0.901], ["N", 0.6033, 0.4689, 0.7287], ["O", 0.3771, 0.9992, 0.8512], ["O", 0.4915, 0.7907, 0.8525], ["O", 0.3286, 0.6651, 0.6742], ["N", 0.3384, 0.8188, 0.9099], ["Ti", 0.5805, 0.3144, 0.7601], ["Ti", 0.2579, 0.0767, 0.769], ["N", 0.6278, 0.481, 0.7932], ["N", 0.8137, 0.6477, 0.6759], ["Tb", 0.969, 0.9234, 0.815], ["Tb", 0.5923, 0.1895, 0.8303], ["Ti", 0.9895, 0.3004, 0.6942], ["O", 0.6604, 0.327, 0.6746], ["O", 0.6599, 0.8384, 0.9629], ["O", 0.7905, 0.4107, 0.8426], ["O", 0.8633, 0.1925, 0.962], ["N", 0.4856, 0.9272, 0.7987], ["O", 0.7157, 0.0697, 0.8428], ["Ti", 0.3544, 0.6979, 0.8828], ["Ti", 0.7203, 0.3734, 0.9217], ["Ti", 0.1646, 0.1634, 0.9359], ["O", 0.819, 0.1667, 0.674], ["O", 0.7586, 0.9065, 0.7893], ["N", 0.8162, 0.8485, 0.7328], ["Ti", 0.7671, 0.4889, 0.7039], ["Tb", 0.8286, 0.024, 0.8834], ["O", 0.4921, 0.9821, 0.9622], ["O", 0.0185, 0.0092, 0.9613], ["O", 0.1681, 0.8345, 0.9611], ["O", 0.1787, 0.8531, 0.6739], ["N", 0.738, 0.312, 0.7306], ["Ti", 0.4534, 0.8845, 0.7556], ["O", 0.1361, 0.9269, 0.737], ["O", 0.4802, 0.6693, 0.9101], ["O", 0.4587, 0.6074, 0.8046], ["Ti", 0.8349, 0.0171, 0.7488], ["O", 0.641, 0.9859, 0.9105], ["O", 0.9767, 0.5478, 0.7861], ["O", 0.3699, 0.2097, 0.7362], ["O", 0.3019, 0.3986, 0.8413], ["Ti", 0.3107, 0.8694, 0.8231], ["O", 0.322, 0.1684, 0.6753], ["Ti", 0.7788, 0.6992, 0.8714], ["O", 0.6772, 0.0146, 0.7321], ["O", 0.0201, 0.5001, 0.9619], ["N", 0.1865, 0.5314, 0.9079], ["Ti", 0.3463, 0.5154, 0.9377], ["Ti", 0.1809, 0.6721, 0.9349], ["O", 0.4811, 0.5013, 0.9619], ["O", 0.9117, 0.2117, 0.7739], ["Ti", 0.1451, 0.2899, 0.8679], ["O", 0.6779, 0.8346, 0.6728], ["O", 0.4808, 0.7353, 0.7437], ["O", 0.8923, 0.7306, 0.7825], ["Ti", 0.9981, 0.3332, 0.9372], ["Ti", 0.8216, 0.5388, 0.8097], ["O", 0.5803, 0.5685, 0.8589], ["O", 0.7706, 0.8498, 0.8484], ["O", 0.3217, 0.1677, 0.9611], ["O", 0.8691, 0.8408, 0.9041], ["Ti", 0.4946, 0.4726, 0.8228], ["O", 0.0699, 0.389, 0.8494], ["N", 0.3323, 0.662, 0.9613], ["O", 0.2927, 0.4042, 0.7299], ["O", 0.0399, 0.4128, 0.7308], ["O", 0.4724, 0.4773, 0.6732], ["O", 0.9405, 0.6166, 0.7288], ["O", 0.0427, 0.1144, 0.8523], ["Ti", 0.6285, 0.8987, 0.8234], ["O", 0.2167, 0.6743, 0.8423], ["O", 0.7033, 0.5223, 0.9013], ["N", 0.01, 0.9805, 0.6758], ["O", 0.9893, 0.1578, 0.7233], ["Tb", 0.3848, 0.045, 0.9248], ["O", 0.4406, 0.1821, 0.7901], ["Ti", 0.6216, 0.1222, 0.7069], ["Ti", 0.12, 0.2843, 0.7589], ["Ti", 0.532, 0.8486, 0.9364], ["O", 0.7242, 0.3111, 0.7882], ["O", 0.2497, 0.7611, 0.7529], ["Ti", 0.9914, 0.8223, 0.9322], ["O", 0.862, 0.6989, 0.9616], ["O", 0.3214, 0.3368, 0.9041], ["O", 0.0249, 0.6892, 0.912], ["O", 0.9821, 0.4656, 0.6746], ["O", 0.1478, 0.3294, 0.6728], ["O", 0.5152, 0.016, 0.6733], ["N", 0.6709, 0.3338, 0.9601], ["Tb", 0.2671, 0.6, 0.7201], ["Ti", 0.2443, 0.5189, 0.8195], ["N", 0.1711, 0.3363, 0.9594], ["Ti", 0.0444, 0.7315, 0.7589], ["Ti", 0.8889, 0.363, 0.7626], ["N", 0.1754, 0.4467, 0.7838], ["O", 0.1807, 0.9047, 0.7987]]}, "definitions": "The barrier for holes is the channel's valence edge less the insulator's, and that for electrons is the insulator's conduction edge less the channel's. By our own rule, the glass's valence edge passes over one filled level for every 20 anions, which in oxides usually puts it 0.2 to 0.7 eV under the highest, and with nitrogen can put it further. Its conduction edge passes over up to as many empty levels that are spread over fewer than ten atoms.", "run_times": ["r²SCAN and HSE06 on the channel's crystal in our DFT code (8 atoms): 8 s on 16 vCPUs (Intel Xeon).", "melt, quench and vibrations of the glass with PET-MAD, 6 runs (109 atoms): 2,028 to 2,793 s each on 4 vCPUs (AMD EPYC).", "r²SCAN relaxation of the glass in our DFT code, 6 runs (109 atoms): 340 to 1,293 s each on 16 vCPUs (Intel Xeon).", "levels of the glass in our DFT code, once with HSE06 and twice with dielectric-dependent PBE0, 6 runs (109 atoms): 410 to 664 s each on 16 vCPUs (Intel Xeon).", "melt and quench of the insulator on the channel with PET-MAD, 10 runs (277 atoms): 1,027 to 2,147 s each on 16 vCPUs (AMD EPYC).", "r²SCAN relaxation of the stack in our DFT code, 10 runs (373 atoms): 274 to 727 s each on 16 vCPUs (Intel Xeon)."]}